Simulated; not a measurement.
{"fragment": "Si2H6", "formula": "Si2H6", "covered_by": "F*, 8 in the cell, or 7.1 a nm²", "face": "Mo(110)", "about": "Part of a network of reactions for the thermal atomic layer deposition of Mo on itself. The slab was cut from the crystal at rev-vdW-DF2's lattice (a = 3.149 Å), and is 6.7 Å thick, with its lowest 50% of atoms held. In rev-vdW-DF2's tests of this slab with Cl, CO and an adatom, a finer k-mesh than the energies' moved an energy of adsorption by up to 0.03 eV (1.5%), a wider cell (where the site was the same) by 0.02 eV (0.8%), and more held layers by 0.02 eV (0.9%), where the percentages are of those energies' mean size. ", "method": "Plane-wave PAW DFT in our DFT code. rev-vdW-DF2 made the structures and vibrations, from starts that learned potentials proposed, and r²SCAN+rVV10, optB88-vdW and RPBE are single points on those structures. optB88-vdW is close kin to rev-vdW-DF2, so their agreement shows little. RPBE has no dispersion, so it binds large fragments too weakly, to the slab and to each other. A star marks what is adsorbed. Energies are electronic, with no zero-point energy unless they say so. PET-MAD ran with D3 dispersion. The slab is Mo64, with its lowest 32 atoms held, in a cell of 1.12 nm² by 25 Å, with a dipole correction. Its k-mesh is 2×2 shifted for structures and 3×3 for energies, which are extrapolated from a Gaussian smearing of 0.2 eV. Each energy had a search for lower electronic states. rev-vdW-DF2's also tested for a magnet, and the other methods have spin only where it found one. In a bond or a structure the slab's atoms are marked (s) and the layer's (l), and z is from the slab's highest atom under the layer alone. Atoms count as bonded within 1.22 times the sum of their covalent radii plus 0.1 Å, and hollows of different stacking aren't told apart. Wavenumbers are with the slab held still, so by the reduced mass the stretch of a bond to one of its atoms is too low, by up to about half where that atom is much the lighter. The layer is held still too, so the stretch of a heavy atom's bond to one of its light atoms can be several times too low. The layer's copies are spectators, and whatever the equation names is added to them. Every structure has that same count, which stay whole on the slab but are arranged anew, and its energy is taken against the layer alone, as its own search arranged it, which needn't be the lowest way. What is added can squeeze the spectators into the rest of a small cell, which can cost more than on a wide face at this coverage. Only a metal atom that is added, bare or in a complex, may bond to spectators, and not if one of its ligands is their like. Any other bond to one counts as another species, and so as another step. Whether such a layer would form, or last at a process's temperature, isn't tested here.", "the_layer_alone_in_rev-vdW-DF2": {"copies_by_their_bonds": {"F to 2 Mo": 8}}, "known_errors": ["Against 9 binding energies of H, O and small molecules on Ru, Rh and Ir, derived from measurements, the mean absolute error was 0.33 eV (29% of the mean size) in rev-vdW-DF2, 0.49 (43%) in r²SCAN+rVV10, 0.33 (29%) in optB88-vdW and 0.29 (25%) in RPBE. In rev-vdW-DF2, all of them were too strong. RPBE's error is mostly that of NH₃ and two alkanes, which it binds too weakly or not at all. In rev-vdW-DF2, 7 differences between them of over 0.2 eV (0.61 on average) were 25% off, and 100% had the right sign. So rev-vdW-DF2 missed our pass mark (0.2 eV and 25%, with differences under 50% off and 85% right in sign). Trends between faces are barely tested. No measured case had a halogen, a precursor or a large ligand, or was on Mo or a compound.", "That check is of clean faces. Among spectators only two values were checked, water's binding among O on Ru and CO's barrier to burning among O on Rh (with 0.44 of a layer, against the measured 0.5), and the mean absolute error was 0.18 eV (20% of the mean size) in rev-vdW-DF2, 0.33 (37%) in r²SCAN+rVV10, 0.18 (21%) in optB88-vdW and 0.27 (30%) in RPBE. These are too few for a pass.", "A lower arrangement may exist. A fragment that is no step's reactant has seldom had such a start.", "Of 161 random states and tops on covered faces, a search twice as long from another seed found one lower by over 0.1 eV for 29 (18%), by 1.12 eV at most, and only a higher one for 25. It found one for 1 of the 2 that had none.", "In 14 random cases with no spin in the narrower cells, VASP's r²SCAN+rVV10 gave the saddles' heights over their two ends within 0.008 eV of this program's on average (1.0% of their mean size), and 0.04 eV at worst."], "search": "The learned potential PET-MAD relaxed 56 starts, and then 32 changes to the lowest. The starts brought the free molecule down onto the layer or into a hole in it, so a lower form may lie behind a barrier. Some were set aside, as it broke up (37 starts). Another learned potential relaxed the lowest again. DFT relaxed 6 of the proposed structures. The given state is from one that was taken from the path of a step.", "reaction": "Si2H6(g) → Si2H6*", "entrance": "PET-MAD pressed the molecule through the layer onto the slab and lifted it off in several ways, and DFT relaxed only the highest point of the lowest one or two, with the height of its centre held and springs that keep its bonds from stretching far, which can raise it. A point whose layer then moved by over 0.8 Å is passed over, so the easiest way in may be lower. It lay 3.3 Å from the slab, and at -0.27 eV against the free molecule in rev-vdW-DF2. So no clear barrier over the gas was seen, but the potential may hide one further in.", "in_rev-vdW-DF2": {"bonded": "Si to 3 Mo (×2); H to 1 Mo (×4)", "bonds_to_the_slab_Å": {"Si1–Mo(s)": [2.51, 2.52, 2.6], "H2–Mo(s)": [1.85], "H3–Mo(s)": [1.86], "Si5–Mo(s)": [2.49, 2.56, 2.57], "H6–Mo(s)": [1.84], "H7–Mo(s)": [1.85]}, "own_bonds_Å": {"Si1–H2": 1.73, "Si1–H3": 1.7, "Si1–H4": 1.49, "Si1–Si5": 2.88, "Si5–H6": 1.73, "Si5–H7": 1.7, "Si5–H8": 1.49}, "bader_charge_e": -0.81, "bader_charges_e": {"Si1": 1.24, "H2": -0.49, "H3": -0.54, "H4": -0.6, "Si5": 1.21, "H6": -0.5, "H7": -0.52, "H8": -0.61}, "work_function_eV": {"the_layer_alone": 5.54, "with_it": 5.12}, "wavenumbers_cm-1": "146 184 205 245 335 340 368 423 459 535 543 571 585 629 991 1010 1146 1156 1453 1460 1468 1523 2134 2151", "to_the_nearest_spectators_Å": ["H6–F(l) 2.68", "H7–F(l) 2.76", "H7–F(l) 2.89"], "structure_Å": "Si1 0.00 0.00 1.88; H2 1.54 -0.77 1.76; H3 0.37 1.65 1.81; H4 -0.05 -0.01 3.37; Si5 -2.88 0.02 1.87; H6 -4.46 -0.69 1.74; H7 -2.72 1.71 1.78; H8 -2.91 0.02 3.36; Mo(s) -1.39 -0.92 0.00; Mo(s) 1.32 -0.86 -0.08; Mo(s) 0.32 1.72 -0.05; Mo(s) -4.15 -0.96 -0.05; Mo(s) -2.46 1.66 -0.06; F(l) -6.65 0.84 1.51; F(l) -1.84 4.32 1.71; F(l) -4.63 3.87 1.70"}, "notes": ["On the clean face it relaxed to SiH3SiH2* + H*."], "doubts": ["Some of these results are doubtful; see the notes after them."], "notes_on_the_results": {"doubts": ["In rev-vdW-DF2 1 of 6 starts of Si2H6* didn't stay as they were. The lowest of those became SiH2SiH2* + 2 H*, 0.19 eV below the given state, which may be short-lived.", "On PET-MAD 37 of 56 starts of Si2H6* broke up, so it may split where it reaches the slab, as most of those starts put it in a ready hole in the layer. Its state is only the lowest that stayed whole."]}, "run_times": ["a search for a fragment's layers with the learned potential PET-MAD (90 atoms): 5,253 s on 16 vCPUs (AMD EPYC).", "anneals by molecular dynamics, and relaxations with a learned potential, and not DFT (72 atoms): 98 s on one shared H100.", "relaxations with a learned potential, and not DFT, 2 runs (72 to 80 atoms): 1 to 2 s each on one shared H100.", "rev-vdW-DF2 relaxation of a slab in our DFT code, 11 runs (72 to 80 atoms): 40 to 675 s each on 16 vCPUs (AMD EPYC, Intel Xeon).", "rev-vdW-DF2 single point on a slab in our DFT code, with a search for lower electronic states, 7 runs (72 to 80 atoms): 25 to 893 s each on 16 vCPUs (AMD EPYC, Intel Xeon).", "a search for a fragment's poses with the learned potential PET-MAD (72 atoms): 119 s on 16 vCPUs (AMD EPYC).", "a search for a fragment's poses among spectators with the learned potential PET-MAD (80 atoms): 776 s on 16 vCPUs (Intel Xeon).", "r²SCAN+rVV10 single point on a slab in our DFT code, with a search for lower electronic states, 4 runs (72 to 80 atoms): 157 to 482 s each on 16 vCPUs (AMD EPYC, Intel Xeon).", "optB88-vdW single point on a slab in our DFT code, with a search for lower electronic states, 4 runs (72 to 80 atoms): 79 to 195 s each on 16 vCPUs (Intel Xeon).", "RPBE single point on a slab in our DFT code, with a search for lower electronic states, 4 runs (72 to 80 atoms): 43 to 116 s each on 16 vCPUs (AMD EPYC, Intel Xeon).", "rev-vdW-DF2 force constants of an adsorbate by finite differences in our DFT code, 2 runs (80 atoms): 298 to 495 s each on 16 vCPUs (AMD EPYC, Intel Xeon).", "rev-vdW-DF2 relaxation with a molecule's height held in our DFT code, with the learned potential PET-MAD choosing the steps, 2 runs (80 atoms): 100 to 111 s each on 16 vCPUs (AMD EPYC, Intel Xeon)."]}